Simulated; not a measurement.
{"formula": "Y3In3HfSe8", "space_group": "R-3m", "property": "phonon spectrum", "method": {"name": "harmonic phonons by finite displacements in r²SCAN+rVV10", "program": "The DFT code for the forces and phonopy 4.13 for the interpolation, with our own scripts for the force constants and sums", "known_error": "In our tests of r²SCAN on insulators without moments, the highest optical frequency at Γ, without any longitudinal shift, was typically 1.3% from the measured one (91 crystals) and the entropy at 298 K 1.2% (62), with nine in ten within about 6 and 4%, but one soft polar mode was 30% too low."}, "notes": ["The force constants are from frozen waves at 4 distinct wavevectors, on a superlattice that is at least 16 Å across.", "The LO–TO splitting is from Born charges and ε∞ found by perturbation theory with r²SCAN.", "The optical frequencies at Γ are without the shift of the longitudinal modes.", "The sums over the modes are given whether or not the crystal survives to each temperature, and leave out anharmonicity and thermal expansion.", "An instability between the calculated wavevectors could be missed, as could a weak one to a uniform strain.", "The Debye temperature is that of a Debye spectrum with the same mean frequency, and can lie far from the usual one, which rests on the sound waves.", "The dispersion's lines are in the reciprocal axes of the conventional cell, and run from Γ up to the wave that doubles the primitive cell. A point with * is interpolated, which is least sure for the lowest branches, and can make a real mode imaginary. At ζ = 0 the longitudinal modes have their shift for that direction.", "Wavevectors q are in the reciprocal axes of the conventional cell.", "The values leave out spin–orbit coupling."], "caution": "The crystal's structure or ground state is in some doubt; see the notes after the results.", "values": {"has_imaginary_modes": false, "highest_frequency_cm-1": 230, "optical_frequencies_at_gamma_cm-1": [36, 38, 38, 47, 47, 50, 51, 51, 66, 76, 76, 81, 81, 81, 87, 119, 124, 124, 127, 127, 132, 133, 133, 135, 135, 143, 143, 143, 150, 151, 159, 159, 167, 169, 169, 169, 169, 180, 190, 190, 199, 210], "highest_longitudinal_frequency_at_gamma_cm-1": 230, "frequencies_at_zone_boundary_cm-1": {"q = (0, 1/2, 1)": [23, 35, 37, 39, 43, 48, 49, 54, 56, 61, 62, 64, 73, 75, 75, 77, 95, 99, 104, 114, 118, 131, 133, 136, 136, 137, 139, 144, 144, 148, 154, 156, 162, 164, 164, 165, 167, 173, 177, 177, 181, 183, 194, 197, 205], "q = (0, 0, 3/2)": [32, 32, 39, 40, 40, 45, 45, 53, 62, 62, 71, 78, 78, 78, 83, 83, 88, 94, 121, 121, 121, 121, 122, 123, 126, 129, 129, 131, 131, 137, 137, 151, 153, 160, 160, 168, 168, 171, 171, 172, 180, 202, 202, 212, 230], "q = (1/2, 0, 1/2)": [39, 40, 41, 44, 48, 50, 52, 56, 59, 60, 66, 68, 73, 76, 79, 83, 99, 100, 104, 115, 122, 125, 126, 130, 132, 136, 136, 137, 144, 144, 146, 153, 159, 161, 162, 164, 168, 175, 180, 181, 184, 184, 201, 204, 221]}, "dispersion_cm-1": {"(ζ, 0, 0)": {"ζ = 0": [0, 0, 0, 36, 38, 39, 47, 49, 50, 51, 52, 66, 76, 76, 81, 81, 81, 87, 119, 124, 124, 127, 132, 133, 133, 135, 135, 141, 143, 143, 143, 150, 151, 159, 167, 168, 169, 169, 169, 180, 186, 190, 199, 210, 220], "ζ = 3/4*": [34, 38, 40, 41, 43, 46, 51, 53, 53, 58, 60, 74, 75, 77, 81, 83, 89, 94, 115, 120, 122, 123, 124, 128, 131, 135, 136, 137, 139, 141, 149, 149, 158, 160, 163, 164, 168, 171, 171, 178, 181, 193, 203, 206, 220], "ζ = 3/2": [23, 35, 37, 39, 43, 48, 49, 54, 56, 61, 62, 64, 73, 75, 75, 77, 95, 99, 104, 114, 118, 131, 133, 136, 136, 137, 139, 144, 144, 148, 154, 156, 162, 164, 164, 165, 167, 173, 177, 177, 181, 183, 194, 197, 205]}, "(ζ, ζ, 0)": {"ζ = 0": [0, 0, 0, 36, 38, 39, 47, 49, 50, 51, 52, 66, 76, 76, 81, 81, 81, 87, 119, 124, 124, 127, 132, 133, 133, 135, 135, 141, 143, 143, 143, 150, 151, 159, 167, 168, 169, 169, 169, 180, 186, 190, 199, 210, 220], "ζ = 1/3*": [35, 37, 40, 43, 46, 48, 51, 52, 61, 65, 67, 67, 70, 74, 77, 80, 93, 96, 106, 119, 119, 132, 132, 134, 135, 136, 137, 139, 142, 146, 151, 152, 158, 161, 163, 167, 174, 175, 178, 179, 182, 184, 200, 200, 207], "ζ = 1/2": [23, 35, 37, 39, 43, 48, 49, 54, 56, 61, 62, 64, 73, 75, 75, 77, 95, 99, 104, 114, 118, 131, 133, 136, 136, 137, 139, 144, 144, 148, 154, 156, 162, 164, 164, 165, 167, 173, 177, 177, 181, 183, 194, 197, 205]}, "(0, 0, ζ)": {"ζ = 0": [0, 0, 0, 36, 38, 38, 47, 47, 50, 51, 51, 76, 76, 79, 81, 81, 87, 116, 120, 124, 124, 127, 127, 132, 133, 133, 135, 135, 143, 143, 143, 151, 151, 159, 159, 167, 169, 169, 169, 169, 180, 190, 190, 200, 230], "ζ = 3/4*": [21, 21, 35, 38, 40, 40, 46, 46, 56, 56, 59, 77, 77, 79, 82, 82, 87, 108, 120, 122, 122, 126, 126, 129, 131, 131, 133, 133, 133, 138, 138, 151, 152, 160, 160, 168, 168, 169, 170, 170, 180, 196, 196, 207, 230], "ζ = 3/2": [32, 32, 39, 40, 40, 45, 45, 53, 62, 62, 71, 78, 78, 78, 83, 83, 88, 94, 121, 121, 121, 121, 122, 123, 126, 129, 129, 131, 131, 137, 137, 151, 153, 160, 160, 168, 168, 171, 171, 172, 180, 202, 202, 212, 230]}}, "density_of_states": {"bin_width_cm-1": 20, "percent_of_modes": [0, 6, 16, 12, 5, 6, 18, 10, 16, 6, 4, 0]}, "mean_frequency_cm-1": 117, "mean_frequency_by_element_cm-1": {"Y": 143, "In": 54, "Hf": 103, "Se": 133}, "debye_temperature_of_the_mean_frequency_K": 225, "widest_gap_cm-1": 0, "zero_point_energy_meV_per_atom": 21.8, "vibrational_free_energy_meV_per_atom": {"50 K": 20, "100 K": 14, "200 K": -14, "298 K": -53, "600 K": -216, "1000 K": -493}, "vibrational_entropy_J_per_K_mol_atoms": {"50 K": 7.4, "100 K": 18.3, "200 K": 33.3, "298 K": 42.8, "600 K": 59.9, "1000 K": 72.6}, "isochoric_heat_capacity_J_per_K_mol_atoms": {"50 K": 11.5, "100 K": 19.3, "200 K": 23.3, "298 K": 24.2, "600 K": 24.7, "1000 K": 24.9}, "isochoric_specific_heat_at_298_K_J_per_g_K": 0.255, "mean_on_site_force_constant_N_per_m": {"Y": 123, "In": 23, "Hf": 139, "Se": 90}, "rms_displacement_along_one_axis_at_298_K_Å": {"Y": 0.098, "In": 0.167, "Hf": 0.095, "Se": 0.1}, "rms_displacement_along_one_axis_at_0_K_Å": {"Y": 0.041, "In": 0.055, "Hf": 0.035, "Se": 0.044}, "rms_displacement_by_axis_at_298_K_Å": {"Y": {"c": 0.116, "perpendicular to c": 0.088}, "In": {"c": 0.177, "perpendicular to c": 0.162}, "Hf": {"c": 0.103, "perpendicular to c": 0.09}, "Se": {"c": 0.105, "perpendicular to c": 0.097}}}, "structure": {"cell": {"a": 8.061, "c": 23.005}, "sites": [["Y", "9d", 0.5, 0, 0.5], ["In", "9e", 0.5, 0, 0], ["Hf", "3b", 0, 0, 0.5], ["Se", "6c", 0, 0, 0.2371], ["Se", "18h", 0.1578, 0.8422, 0.5682]], "relaxed_in": "r²SCAN+rVV10", "starting_structure": "a calculated one from the Alexandria database"}, "ground_state": {"method": "r²SCAN+rVV10", "program": "dft", "energy_above_hull_meV_per_atom": 38, "magnetic_order": "none"}, "notes_on_the_results": {"notes": ["The zone's boundary is listed only where a wave doubles the cell. The softest mode there has 40% of its kinetic energy on In, 39% on Se and 21% on Y. In moves furthest.", "The spectrum has no gap wider than 6 cm⁻¹.", "The remaining notes are on the crystal's structure and ground state.", "In r²SCAN+rVV10, a gap as narrow as this crystal's is often half the real one, or less."]}, "run_times": {"this_property": ["r²SCAN+rVV10 single point, 50 runs: from 11 s (15 atoms, 128 k-points) to 91 s (30 atoms, 64 k-points) on 16 vCPUs (AMD EPYC), summing to 47 min.", "r²SCAN DFPT permittivity and Born charges with their ground state (15 atoms, 108 k-points, further k-points of its own for the field's response): 92 s on 16 vCPUs (AMD EPYC).", "phonopy, phonon spectrum and thermal properties from given force constants (15 atoms): 3 s on 4 vCPUs (AMD EPYC).", "phonopy, phonon density of states from given force constants (15 atoms): 2 s on 4 vCPUs (AMD EPYC).", "phonopy, phonon dispersion from given force constants (15 atoms): 1 s on 4 vCPUs (AMD EPYC).", "Together these used 13 vCPU-hours."]}}